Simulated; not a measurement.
{"formula": "C12H9InO6", "space_group": "Pmc2_1", "property": "effective masses", "method": {"name": "r²SCAN+rVV10 without spin–orbit coupling or phonons, as the bare bands' conductivity masses, averaged over each edge's carriers at 300 K", "program": "The DFT code and BoltzTraP2 26.3.1"}, "notes": ["The layers lie in the ac plane.", "A carrier's mass is the harmonic mean over directions.", "The distance to the next band is the least at one k-point, among the states within 0.1 eV of the edge.", "Values are capped at 50 mₑ. A heavier mass is only rough, and the interpolation's noise can make it far too light.", "Coordinates of k are in the reciprocal axes of the conventional cell.", "The remaining notes are on the crystal's structure and ground state.", "The gap in r²SCAN+rVV10 is typically 20 to 30% too narrow, by our tests."], "caution": "Some of these results are doubtful; see the notes after them.", "structure": {"cell": {"a": 12.344, "b": 6.898, "c": 6.262}, "sites": [["In", "2a", 0, 0.1541, -0.0048], ["H", "2a", 0, 0.2246, 0.4117], ["H", "4c", 0.0619, 0.461, 0.6204], ["H", "4c", 0.2279, 0.3156, 0.4267], ["H", "4c", 0.3978, 0.1286, 0.9865], ["H", "4c", 0.4006, 0.3761, 0.2403], ["C", "2b", 0.5, 0.2146, 0.7207], ["C", "2b", 0.5, 0.2879, 0.5066], ["C", "4c", 0.1984, 0.205, 0.831], ["C", "4c", 0.3038, 0.2249, 0.721], ["C", "4c", 0.3043, 0.2922, 0.5075], ["C", "4c", 0.3997, 0.1832, 0.824], ["C", "4c", 0.4002, 0.323, 0.4033], ["O", "2a", 0, 0.1084, 0.3265], ["O", "2a", 0, 0.4713, 0.0546], ["O", "4c", 0.1127, 0.2535, 0.7286], ["O", "4c", 0.1896, 0.1451, 0.0199]], "relaxed_in": "r²SCAN+rVV10", "starting_structure": "a measured one from the Crystallography Open Database"}, "values": {"electron_mass_mₑ": 5.2, "electron_masses_by_direction_mₑ": {"along a": 4.0, "along b": 5.0, "along c": 7.7}, "electron_mass_within_layers_mₑ": 5.3, "electron_density_of_states_mass_mₑ": 5.2, "effective_density_of_conduction_states_at_300_K_per_cm3": 3e+20, "conduction_bottom_at": "zone-boundary point k = (0.5, 0, 0)", "distance_to_the_next_conduction_band_eV": 0.07, "hole_mass_mₑ": 2.1, "hole_masses_by_direction_mₑ": {"along b": 1.1, "along c": 2.2, "along a": "over 50"}, "hole_mass_within_layers_mₑ": 4.4, "hole_density_of_states_mass_mₑ": 2.7, "effective_density_of_valence_states_at_300_K_per_cm3": 1.1e+20, "valence_top_at": "Γ", "distance_to_the_next_valence_band_eV": 0.8}, "ground_state": {"method": "r²SCAN+rVV10", "program": "dft", "energy_above_hull_meV_per_atom": 156, "magnetic_order": "none"}, "notes_on_the_results": {"notes": ["The valence band comes within 0.02 eV of its top at the zone-boundary point k = (0.5, 0, 0) too.", "Holes, whose edge lies at Γ: 1.05 mₑ along b, 2.25 along c and 130 along a, with a harmonic mean of 2.14. Within the layers the mass runs from 2.25 mₑ along c to 130 along a, with a harmonic mean of 4.43, or 4.31 with the heavier counted as 50. Their band comes within 0.02 eV of that edge at the zone-boundary point k = (0.5, 0, 0), where the gap counts as direct. Their density-of-states mass, with all bands and valleys, is 2.72 mₑ. At the edge's own wavevector, the next band lies 1.07 eV lower. Among the states within 0.1 eV of the edge, that vertical distance falls to about 0.80 eV.", "The remaining notes are on the crystal's structure and ground state.", "The crystal's relaxation moved far from the starting structure.", "Its cell's b ends 7% shorter than in the measured structure from which it began. The calculation leaves out thermal and zero-point expansion."], "on_the_method": {"known_error": "We have no test on bands as narrow as its electrons', whose masses depend strongly on the functional, and whose real carriers often hop as small polarons, while in our tests the holes' masses of nine semiconductors were 13% off HSE06's."}}, "run_times": {"this_property": ["r²SCAN+rVV10 single point with band energies, 6 runs (56 atoms, 18 k-points): from 17 s (bands at 9 k-points) to 1.8 min (bands at 320 k-points) on 16 vCPUs (AMD EPYC), summing to 6.9 min.", "BoltzTraP2, band interpolation and Boltzmann transport (56 atoms, 6 bands, 278 irreducible k-points): 7 s on 4 vCPUs (Intel Xeon).", "Together these used 1.9 vCPU-hours."]}}